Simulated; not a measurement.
{"molecule": "GeMe3(tBu)", "what": "The cross section and rate for the ionisation of (tert-butyl)trimethylgermane by electrons, with its polarisability, in the gas", "formula": "C7H18Ge", "ligands": {"Me": "methyl", "tBu": "tert-butyl"}, "about": "Each species is calculated as one molecule in vacuum, in its lowest form found. Molecules are chosen to fill series, and some have never been made.", "series": ["The ions of MMe3(tBu), in the gas", "The ions of Ge(tBu)X3, in the gas", "The ions of GeMe3X, in the gas"], "method": {"structure": "The lowest form found of the neutral, a singlet, from starts that the learned potential OrbMol-v2 proposed. It was relaxed in ωB97X-D3(BJ), in PySCF.", "cross_section": "The binary-encounter-Bethe (BEB) model of Kim and Rudd (Phys. Rev. A 50, 3954), a formula with no fitted constant, on the binding and kinetic energies of Hartree–Fock orbitals from PySCF 2.15.1. Those are in def2-TZVP. The level with the largest share (98%) of the orbital that ωB97X-D3(BJ)'s ion lacks is moved to ωB97M-V's vertical ionisation energy, as is any that lies above that, and the others keep Hartree–Fock's energies, which are often too deep. The rates depend strongly on those levels, so they're rougher than the peak. It's the total over all the ions that a collision gives, but leaves out excitation followed by autoionisation. Orbitals of like energies are listed together. Atoms beyond Ne have that basis uncontracted, and SBKJC core potentials, after Huo and Kim (Chem. Phys. Lett. 319, 576). Ionisation from those cores is left out.", "on_G₀W₀'s_levels": "The same sum, on ωB97X-D3(BJ)'s orbitals in that basis, with their binding energies from PySCF's G₀W₀ (density-fitted, by analytic continuation), and with no level moved. Each estimates a band of the photoelectron spectrum, without spin–orbit coupling, though beyond about 20 eV a real band often breaks up into satellites. Levels that DFT puts deeper than 40 eV only keep DFT's energies, and are marked so. A level's make-up is Löwdin's, in the free atoms' orbitals.", "dipole_and_polarisability": "ωB97M-V without its VV10 term, in PySCF, with all electrons in x2c-TZVPPall and diffuse functions. The polarisability is the electronic part alone, from the dipole in small static fields."}, "checks_against_measurements": ["On 13 measured peak cross sections of main-group molecules (etchants, CO2 and halides of Si, Ga, Ge and Sn), BEB on Hartree–Fock's levels is off by a mean of 1.54 Å² (20.6%), and it misses the limits that were set beforehand (20% in values, 50% in their differences, and 85% of those with the right sign). Its mean signed error is -9.8%, and its largest is 3.71 Å². Its differences between related molecules are 38% off, and 10 of the 11 that are clearly not zero have the right sign. On those 13, BEB on G₀W₀'s levels is off by 22.7%, and misses the limits too. On 7 more (alcohols, oxides of nitrogen and C2H2), which are too few to judge, the two are off by 12.5% and 20.6%, or 16.1% and 19.5% with a rough value for SiMe4.", "The rates, and the cross sections away from the peak, aren't checked.", "On 240 measured photoelectron bands up to 20 eV, of 50 small closed-shell molecules with no metal (matched in order), G₀W₀ is off by a mean of 0.24 eV (1.6%) and at most 1.0 eV, which passes the limit of 3% that was set beforehand. On 58 measured first bands of closed shells, many with heavy atoms, G₀W₀ is off by a mean of 0.15 eV (1.3%) and at most 0.5 eV, which passes the limit of 3% that was set beforehand. Radicals' aren't checked.", "On 16 measured polarisabilities (of hydrides, halides, three metallocenes and OsO4), ωB97M-V is off by a mean of 0.31 Å³ (3.6%), which passes the limit of 6% that was set beforehand, as do its trends. It had no case like this one, so this counts as unchecked."], "vertical_ionisation_energy_eV": {"ωB97M-V": 8.98, "PBE0-D3(BJ)": 8.77, "r²SCAN-D4": 8.62, "B2GP-PLYP-D3(BJ)": 8.97}, "Hartree–Fock_orbitals_[binding_eV,kinetic_eV,electrons]": [[9.9, 30.0, 2, "moved to the ionisation energy"], [11.0, 27.9, 4], [12.6, 33.6, 4], [13.8, 28.6, 2], [14.4, 27.0, 6], [14.7, 25.7, 6], [15.2, 23.8, 4], [16.0, 21.7, 2], [16.1, 25.4, 4], [17.7, 23.3, 2], [20.5, 31.5, 2], [25.0, 33.7, 8], [26.0, 28.6, 2], [29.3, 33.5, 2], [305.0, 435.9, 14]], "BEB_cross_section_Å²": {"10 eV": 0.181, "12 eV": 0.757, "15 eV": 2.49, "20 eV": 7.78, "30 eV": 15.5, "50 eV": 21.7, "70 eV": 22.9, "100 eV": 22.1, "200 eV": 17.3, "500 eV": 9.99, "1000 eV": 6.02}, "its_peak": {"eV": 72, "Å²": 22.9}, "BEB_rate_coefficient_for_Maxwellian_electrons_m³_per_s": {"kT = 2 eV": {"value": 4.7e-16, "with_the_methods'_highest_and_lowest_ionisation_energies": [4.7e-16, 5.4e-16]}, "kT = 3 eV": {"value": 4e-15, "with_the_methods'_highest_and_lowest_ionisation_energies": [4e-15, 4.3e-15]}, "kT = 5 eV": {"value": 2.8e-14, "with_the_methods'_highest_and_lowest_ionisation_energies": [2.8e-14, 2.9e-14]}, "kT = 10 eV": {"value": 1.5e-13, "with_the_methods'_highest_and_lowest_ionisation_energies": [1.5e-13, 1.5e-13]}}, "on_G₀W₀'s_levels": {"G₀W₀_levels_[binding_eV,kinetic_eV,electrons,make-up]": [[9.3, 30.7, 2, "60% C 2p"], [10.4, 28.8, 4, "69% C 2p"], [11.7, 34.1, 4, "73% C 2p, 24% H 1s"], [13.0, 29.3, 2, "57% C 2p, 42% H 1s"], [13.5, 27.7, 6, "60% C 2p, 38% H 1s"], [13.8, 26.2, 6, "60% C 2p, 37% H 1s"], [14.3, 24.1, 4, "59% C 2p, 34% H 1s"], [14.9, 22.0, 2, "59% C 2p, 23% H 1s"], [15.0, 25.9, 4, "67% C 2p, 28% H 1s"], [16.2, 25.1, 2, "61% C 2p"], [18.3, 31.2, 2, "38% C 2p, 27% C 2s"], [22.0, 34.6, 8, "50% C 2s, 36% H 1s"], [22.7, 28.7, 2, "48% C 2s, 32% H 1s"], [25.1, 33.9, 2, "64% C 2s"], [279.1, 435.5, 14, "99% C 1s", "DFT's"]], "BEB_cross_section_Å²": {"10 eV": 0.11, "12 eV": 0.904, "15 eV": 3.41, "20 eV": 9.57, "30 eV": 18.1, "50 eV": 24.5, "70 eV": 25.6, "100 eV": 24.5, "200 eV": 19.0, "500 eV": 10.9, "1000 eV": 6.54}, "its_peak": {"eV": 69, "Å²": 25.6}, "BEB_rate_coefficient_for_Maxwellian_electrons_m³_per_s": {"kT = 2 eV": 5.7e-16, "kT = 3 eV": 4.9e-15, "kT = 5 eV": 3.4e-14, "kT = 10 eV": 1.8e-13}, "agreement": "Its first level, at 9.31 eV, is 4% above ωB97M-V's vertical ionisation energy. Its peak is 12% above that on Hartree–Fock's levels, and its rate at kT = 3 eV is 24% above theirs."}, "in_ωB97M-V": {"dipole_moment_D": 0.03, "mean_polarisability_Å³": 17.7}, "atoms_in_ωB97X-D3(BJ)_Å": "Ge 0.000 0.000 0.000; C 0.636 -1.547 -1.013; H -0.108 -1.865 -1.760; H 1.566 -1.295 -1.545; H 0.844 -2.399 -0.349; C -0.410 1.450 -1.246; H 0.474 1.684 -1.859; H -0.704 2.364 -0.708; H -1.230 1.171 -1.925; C 1.415 0.588 1.216; H 1.081 1.436 1.832; H 2.297 0.910 0.641; H 1.725 -0.227 1.887; C -1.246 -1.542 2.076; C -1.615 -0.484 1.029; C -2.162 0.768 1.726; C -2.671 -1.048 0.070; H -0.499 -1.162 2.792; H -0.832 -2.451 1.609; H -2.137 -1.845 2.656; H -3.058 0.522 2.324; H -1.419 1.210 2.410; H -2.453 1.544 0.999; H -2.947 -0.318 -0.709; H -2.316 -1.961 -0.436; H -3.595 -1.312 0.618", "run_times": ["ωB97X-D3(BJ) relaxations of a neutral species, with its vibrations, and its single points in four functionals and with spin–orbit coupling, and its ions at that structure, its Hartree–Fock orbitals and its dipole in small fields, in PySCF (26 atoms): 1,165 s on 8 vCPUs (AMD EPYC).", "ωB97X-D3(BJ) single points of a neutral and its cation, with the neutral's Hartree–Fock orbitals and G0W0 levels, in PySCF (26 atoms): 247 s on 8 vCPUs (AMD EPYC)."]}